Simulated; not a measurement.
{"formula": "BaPdPtO6", "space_group": "P312", "property": "magnetic ground state among collinear orders", "method": {"name": "r²SCAN", "program": "dft", "known_error": "On insulators without a U in our tests, it told rightly whether a magnet has a net moment or is an antiferromagnet in 124 of 135, missed measured ordered moments by 0.4 μB on average, and gave an order to 9 of 22 that really have none. Its competing phases and elements may have used one too. Put on one zero, their energies agreed within 0.13 meV per atom in nine of ten, but about one magnetic run in fifty ended in another state."}, "notes": ["The moments are spins alone, and a site's is that within a sphere whose radius is about 0.4 of its atom's shortest bond.", "The values with spin–orbit coupling rest on a further run, with no atom moved and the spins started along c. All the others leave it out.", "With spin–orbit coupling a gap in r²SCAN is usually too narrow, so it needn't be nearer the real one than the gap without.", "The magnetic orders were compared without spin–orbit coupling, which is strong on Pt, and can change which is lowest."], "caution": "Some of these results are doubtful; see the notes after them.", "values": {"magnetic_order": "antiferromagnetic", "kind_of_order_is_decided_in_this_method": true, "net_moment_μB_per_formula_unit": 0.0, "site_moments_μB": {"Pd": [0.14, -0.14], "Pt": [0.45, -0.45], "O": [0.18, -0.18]}, "with_spin_orbit": {"sizes_of_spin_moments_μB": {"Pt": 0.41, "O": 0.17}}, "without_it_on_the_same_k_points": {"sizes_of_spin_moments_μB": {"Pt": 0.45, "O": 0.18}}, "list_of_orders": [{"order": "the ground state's order (spins opposed in none of the Pt–Pt pairs at 5.23 Å and all at 5.76 Å)", "energy_meV_per_magnetic_atom": -12.5}, {"order": "parallel spins", "energy_meV_per_magnetic_atom": 0}, {"order": "spins opposed in 2/3 of the Pt–Pt pairs at 5.23 Å and none at 5.76 Å", "energy_meV_per_magnetic_atom": 9.9}, {"order": "spins opposed in 2/3 of the Pt–Pt pairs at 5.23 Å and all at 5.76 Å", "energy_meV_per_magnetic_atom": 14.4}]}, "structure": {"cell": {"a": 5.233, "c": 5.756}, "sites": [["Ba", "1a", 0, 0, 0], ["Pd", "1d", "1/3", "2/3", 0.5], ["Pt", "1f", "2/3", "1/3", 0.5], ["O", "6l", 0.3798, 0.0034, 0.6896]], "relaxed_in": "r²SCAN", "starting_structure": "a calculated one from the Alexandria database"}, "ground_state": {"method": "r²SCAN", "program": "dft", "energy_above_hull_meV_per_atom": 85}, "notes_on_the_results": {"notes": ["By their coarse meshes of k-points, the list's energies can be several meV off.", "Spins are parallel out to 5.23 Å, and opposed in all of the Pt–Pt pairs at 5.76 Å and in all at 7.78 Å. The spins form alternating (001) layers, 5.8 Å apart.", "This is the lowest state found from five collinear starts. The list's distances and energies, per Pt, are from rougher runs with fewer k-points, on the structure relaxed from parallel spins. With the full k-points, and relaxed only where that promised a gain, this state lies 12.5 meV per Pt below parallel spins. Relaxing this order promised next to no gain, so its structure is the one to which the parallel start relaxed. The list leaves out the state without moments, which lies at +181.", "Without a U, the gap in r²SCAN of a compound with moments on an open d shell can be several times too narrow."]}}